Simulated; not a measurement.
{"material": "P6₃mc Ru₇B₃(11-20) on I4/mcm V₅Si₃(110)", "family": "joints between two conductors", "design": {"substrate": "V5Si3", "film": "Ru7B3", "fit": 1}, "method": "One abrupt interface between two stoichiometric slabs in vacuum, at 0 K, with the film strained to the substrate. Indices are on the axes of each space group's standard setting. Each crystal was relaxed beforehand in r²SCAN+rVV10 in VASP. The learned potential PET-MAD ranked its faces and endings, and with D3 chose the arrangement, and but for magnetic metals and some other magnets set the film's thinning and inner displacements and each slab's far face, which DFT holds as they are. r²SCAN+rVV10 in our DFT code (PAW, 480 eV, dipole correction) relaxed up to 6 Å on each side of the interface, and the same atoms of each slab alone, for up to three pairs of endings. The values are those of the pair with the highest work of separation less the cost of its two cuts, which is the potential's less what the bare slabs gain in DFT.", "check_against_measurements": {"summary": "The works were compared with published values for 30 pairs. The 6 pairs of solid elements, whose values rest on estimated surface energies, were 0.27 J/m² off (root mean square), but the 24 of a metal on a carbide, nitride or boride, mostly measured as liquid drops and then raised by 28% (the median by which the solid metals' calculated surface energies exceed their liquids' measured surface tensions), were 1.3 J/m² too high on average, and their differences hardly beat predicting none (1.15 against 1.26 J/m²). The work functions of 41 faces, nearly all of elements, were 0.31 eV off, and 0.11 eV too low on average. Works between other compounds, and the distance, are unchecked. About a fifth of the library was added after this comparison: most of its magnets, ordered alloys and semimetals, every crystal of over 24 atoms, and those with Pr, Nd or a noble gas.", "properties": {"work of separation": {"bar": "missed, with an error in a change of 1.18 J/m², against a bar of 0.45 and 1.44 for predicting no change", "least_change_taken_as_resolved": "1.45 J/m²"}, "contact potential": {"bar": "missed, with an error in a change of 0.41 eV, against a bar of 0.30 and 0.82 for predicting no change", "least_change_taken_as_resolved": "0.45 eV"}}}, "warnings": ["Nothing tests how far the two crystals would react in time, or whether this interface could be grown. Other faces, endings or oxygen contents can give very different values."], "caution": "Some of these results are doubtful; see the notes after them.", "substrate": {"formula": "V5Si3", "space_group": "I4/mcm", "lattice_lengths_A": [9.34, 9.34, 4.69], "face": "(110)", "cells_in_the_ending": 1, "outer_planes_before_relaxing": "V₂Si, V₂ at 1.0 Å, V₂Si₂ at 2.3 Å", "on_the_relaxed_bare_face": "each element's outermost atom lies at a depth of 0.0 Å for Si and 0.1 Å for V", "bare_work_function_eV": 4.13}, "film": {"formula": "Ru7B3", "space_group": "P6_3mc", "lattice_lengths_A": [7.454, 7.454, 4.7], "face": "(11-20)", "cells_in_the_ending": 1, "outer_planes_before_relaxing": "Ru₄B₂, Ru₄B₂ at 0.9 Å, Ru₆B₂ at 2.4 Å", "on_the_relaxed_bare_face": "each element's outermost atom lies at a depth of 0.0 Å for Ru and 0.0 Å for B", "note": "The lattice lengths are the unstrained crystal's, and the bare levels the strained film's.", "bare_work_function_eV": 5.03}, "fit": "1 cell of Ru₇B₃(11-20) on 2 of V₅Si₃(110), with [0001] along [001], in 62.0 Å² and 144 atoms; the film is strained by +2.3% and −0.2% in the plane and −0.8% along its normal", "values": {"work_of_separation_J_per_m2": 5.62, "shortest_distance_across_A": 2.21, "contact_potential_eV": 0.9}, "standard_errors": {"work_of_separation_J_per_m2": 0.06, "contact_potential_eV": 0.13, "shortest_distance_across_A": 0.03}, "definitions": {"work_of_separation_J_per_m2": "The energy to part the interface into two relaxed slabs, with the film still strained.", "shortest_distance_across_A": "The shortest distance between an atom of the substrate and one of the film.", "contact_potential_eV": "The film's work function less the substrate's, on the bare faces that join.", "standard_errors": "Rough allowances for tied endings, a field in a slab, charge in r²SCAN's bands or a semimetal's gap on the k-mesh. They aren't statistical, and leave out the method's own error."}, "search": ["the learned potential PET-MAD, with D3's dispersion, relaxed 80 placings of 9 pairs of endings, and has a work of separation of 6.12 J/m² for this one", "V₅Si₃ ends, before relaxing and in one cell of its face, in V₂Si, V₂ at 1.0 Å, V₂Si₂ at 2.3 Å", "Ru₇B₃ ends, before relaxing and in one cell of its face, in Ru₄B₂, Ru₄B₂ at 0.9 Å, Ru₆B₂ at 2.4 Å"], "other_endings": ["in the same DFT with Ru₇B₃ ending in Ru₆B₂, Ru₄B₂ at 1.4 Å, Ru₄B₂ at 2.3 Å, which ranks 0.12 J/m² behind: contact potential +0.64 eV and work of separation 5.51 J/m², with a bare work function of 4.77 eV for Ru₇B₃ and B–Si nearest across (its joined cell's furthest atom, of V, moved 1.27 Å; less sure, for a rearranged joined cell)", "in the same DFT with V₅Si₃ ending in Si, V₂Si at 1.0 Å, V₂ at 2.0 Å (the cut goes through a plane of Si₂, and leaves it partly filled, with Si) and Ru₇B₃ ending in Ru₆B₂, Ru₄B₂ at 1.4 Å, Ru₄B₂ at 2.3 Å, which ranks 0.40 J/m² behind: contact potential −0.02 eV and work of separation 5.33 J/m², with a bare work function of 4.79 eV for V₅Si₃, a bare work function of 4.77 eV for Ru₇B₃ and B–Si nearest across (its joined cell's furthest atom, of Si, moved 0.54 Å)", "another pair of endings ties with the first, in this ranking or in the potential's alone, so its values could have come first"], "bonding": "shortest distance across 2.21 Å (B–V, the film's atom first); contacts within 1.17 times their covalent radii and 0.7 Å of both atoms' shortest: B–V 16.1 per nm² at 2.21–2.52 Å, Ru–Si 9.7 per nm² at 2.27–2.76 Å, Ru–V 25.8 per nm² at 2.40–2.92 Å", "structure": {"cell_A": [[4.69, 0.0, 0.0], [0.0, 13.209, 0.0], [0.0, 0.0, 40.32]], "symbols": "Si Si V V Si V V V V Si Si V V Si V V Si Si V V Si V V V V Si Si V V Si V V Si Si V V Si V V V V Si Si V V Si V V Si Si V V Si V V V V Si Si V V Si V V Ru Ru Ru Ru Ru Ru B B Ru Ru Ru Ru B B B B Ru Ru Ru Ru Ru Ru Ru Ru Ru Ru B B Ru Ru Ru Ru B B B B Ru Ru Ru Ru Ru Ru Ru Ru Ru Ru B B Ru Ru Ru Ru B B B B Ru Ru Ru Ru Ru Ru Ru Ru Ru Ru B B Ru Ru Ru Ru B B B B Ru Ru Ru Ru", "substrate_atoms": 64, "positions_from_the_learned_potential_A": [[3.52, 6.6, 6.77], [1.17, 6.6, 6.77], [4.69, 4.63, 7.8], [0.0, 1.97, 7.8], [2.34, 3.3, 7.76], [2.35, 0.99, 8.76], [2.35, 5.61, 8.76], [1.18, 3.3, 10.04], [3.51, 3.3, 10.04], [0.0, 5.49, 10.07], [4.69, 1.11, 10.07], [2.35, 5.62, 11.39], [2.35, 0.99, 11.39], [2.35, 3.3, 12.25], [0.0, 1.98, 12.37], [0.0, 4.63, 12.37], [1.17, 6.6, 13.36], [3.52, 6.6, 13.36], [2.35, 4.62, 14.33], [2.34, 1.98, 14.33], [4.69, 3.3, 14.48], [4.69, 0.96, 15.32], [0.01, 5.63, 15.31], [3.55, 3.31, 16.71], [1.16, 3.33, 16.7], [2.36, 5.46, 16.63], [2.33, 1.15, 16.64], [0.03, 5.7, 17.91], [4.64, 1.01, 17.89], [0.1, 3.5, 18.94], [2.23, 1.86, 19.02], [2.41, 4.72, 18.97], [1.17, 0.0, 6.77], [3.52, 13.21, 6.77], [2.35, 11.23, 7.8], [2.35, 8.58, 7.8], [4.69, 9.91, 7.76], [0.0, 7.59, 8.76], [0.0, 12.22, 8.76], [3.52, 9.9, 10.04], [1.16, 9.91, 10.04], [2.35, 12.1, 10.07], [2.34, 7.71, 10.07], [0.0, 12.22, 11.39], [4.69, 7.59, 11.39], [0.0, 9.91, 12.25], [2.35, 8.58, 12.37], [2.35, 11.23, 12.37], [3.52, 0.0, 13.36], [1.17, 0.0, 13.36], [4.69, 11.23, 14.34], [0.0, 8.59, 14.33], [2.34, 9.91, 14.49], [2.35, 7.58, 15.31], [2.34, 12.24, 15.33], [1.2, 9.91, 16.72], [3.49, 9.89, 16.72], [4.67, 12.05, 16.65], [0.01, 7.75, 16.62], [2.29, 12.25, 17.96], [2.36, 7.52, 17.91], [2.37, 9.72, 18.99], [0.02, 8.49, 18.96], [4.66, 11.2, 19.01], [1.69, 2.16, 33.54], [4.03, 11.07, 33.54], [0.12, 8.35, 33.54], [2.47, 4.87, 33.54], [1.56, 12.71, 33.54], [3.91, 0.52, 33.55], [2.94, 9.17, 33.55], [0.59, 4.06, 33.55], [2.53, 7.42, 32.37], [0.19, 5.81, 32.38], [3.94, 3.03, 32.38], [1.59, 10.21, 32.38], [0.51, 1.26, 32.12], [2.86, 11.97, 32.12], [0.52, 7.83, 31.62], [2.87, 5.4, 31.63], [3.97, 9.63, 31.39], [1.62, 3.6, 31.39], [2.49, 0.83, 31.38], [0.14, 12.4, 31.38], [1.64, 8.81, 30.04], [3.99, 4.42, 30.04], [0.11, 1.64, 30.03], [2.45, 11.6, 30.03], [1.62, 6.07, 30.03], [3.97, 7.15, 30.03], [2.88, 2.52, 30.02], [0.54, 10.71, 30.01], [2.47, 0.82, 28.69], [0.12, 12.41, 28.7], [3.99, 9.63, 28.67], [1.64, 3.6, 28.68], [0.51, 7.85, 28.46], [2.86, 5.38, 28.45], [0.5, 1.25, 27.95], [2.85, 11.98, 27.95], [3.99, 3.04, 27.73], [1.64, 10.2, 27.72], [2.47, 7.43, 27.71], [0.12, 5.81, 27.71], [1.64, 2.21, 26.35], [3.99, 11.02, 26.35], [0.12, 8.25, 26.35], [2.46, 4.98, 26.35], [1.63, 12.69, 26.35], [3.97, 0.54, 26.35], [2.87, 9.12, 26.35], [0.53, 4.11, 26.35], [2.46, 7.39, 25.0], [0.12, 5.82, 25.0], [3.99, 3.07, 24.99], [1.61, 10.16, 24.98], [0.53, 1.2, 24.87], [2.84, 11.98, 24.82], [0.57, 7.87, 24.2], [2.93, 5.36, 24.19], [3.95, 9.6, 24.02], [1.66, 3.61, 24.02], [2.51, 0.85, 24.09], [0.11, 12.4, 24.12], [1.57, 8.87, 22.54], [3.96, 4.33, 22.54], [0.16, 1.7, 22.89], [2.39, 11.57, 22.82], [1.6, 6.03, 22.64], [3.94, 7.19, 22.64], [2.84, 2.48, 22.61], [0.44, 10.69, 22.67], [2.11, 0.82, 21.39], [4.62, 12.37, 21.47], [3.88, 9.67, 21.21], [1.62, 3.56, 21.19], [0.41, 7.83, 21.02], [2.79, 5.41, 21.04], [0.82, 0.05, 19.66], [3.66, 13.17, 19.6], [4.41, 1.81, 20.43], [2.3, 11.67, 20.28], [2.41, 7.44, 20.32], [0.08, 5.79, 20.32]], "relaxed_positions_A": [[3.52, 6.6, 6.77], [1.17, 6.6, 6.77], [4.69, 4.63, 7.8], [0.0, 1.97, 7.8], [2.34, 3.3, 7.76], [2.35, 0.99, 8.76], [2.35, 5.61, 8.76], [1.18, 3.3, 10.04], [3.51, 3.3, 10.04], [0.0, 5.49, 10.07], [4.69, 1.11, 10.07], [2.35, 5.62, 11.39], [2.35, 0.99, 11.39], [2.35, 3.3, 12.25], [0.0, 1.98, 12.37], [0.0, 4.63, 12.37], [1.17, 6.6, 13.36], [3.52, 6.6, 13.36], [2.34, 4.63, 14.33], [2.34, 1.97, 14.34], [4.68, 3.29, 14.47], [4.68, 0.97, 15.34], [0.0, 5.61, 15.31], [3.52, 3.31, 16.7], [1.15, 3.33, 16.68], [2.34, 5.47, 16.63], [2.3, 1.16, 16.66], [-0.01, 5.71, 17.94], [4.6, 1.02, 17.91], [0.1, 3.49, 18.93], [2.22, 1.91, 19.04], [2.39, 4.72, 18.96], [1.17, 0.0, 6.77], [3.52, 13.21, 6.77], [2.35, 11.23, 7.8], [2.35, 8.58, 7.8], [4.69, 9.91, 7.76], [0.0, 7.59, 8.76], [0.0, 12.22, 8.76], [3.52, 9.9, 10.04], [1.16, 9.91, 10.04], [2.35, 12.1, 10.07], [2.34, 7.71, 10.07], [0.0, 12.22, 11.39], [4.69, 7.59, 11.39], [0.0, 9.91, 12.25], [2.35, 8.58, 12.37], [2.35, 11.23, 12.37], [3.52, 0.0, 13.36], [1.17, 0.0, 13.36], [4.69, 11.24, 14.35], [0.0, 8.58, 14.33], [2.35, 9.91, 14.48], [2.34, 7.59, 15.32], [2.34, 12.23, 15.34], [1.19, 9.89, 16.71], [3.5, 9.9, 16.72], [4.69, 12.05, 16.68], [-0.01, 7.74, 16.62], [2.31, 12.24, 17.97], [2.33, 7.5, 17.95], [2.37, 9.74, 19.0], [0.01, 8.49, 18.95], [4.67, 11.19, 19.03], [1.73, 2.15, 33.59], [4.08, 11.06, 33.59], [0.16, 8.34, 33.59], [2.51, 4.86, 33.59], [1.6, 12.7, 33.59], [3.95, 0.5, 33.59], [2.98, 9.16, 33.59], [0.64, 4.04, 33.6], [2.57, 7.41, 32.42], [0.23, 5.79, 32.42], [3.98, 3.01, 32.43], [1.63, 10.19, 32.43], [0.55, 1.25, 32.16], [2.9, 11.95, 32.16], [0.56, 7.81, 31.67], [2.91, 5.39, 31.67], [4.01, 9.62, 31.44], [1.66, 3.59, 31.44], [2.53, 0.81, 31.42], [0.19, 12.38, 31.42], [1.68, 8.8, 30.08], [4.03, 4.4, 30.08], [0.15, 1.62, 30.07], [2.49, 11.58, 30.07], [1.66, 6.06, 30.08], [4.01, 7.14, 30.08], [2.92, 2.51, 30.06], [0.58, 10.69, 30.06], [2.51, 0.8, 28.74], [0.16, 12.4, 28.74], [4.03, 9.62, 28.72], [1.69, 3.58, 28.73], [0.55, 7.84, 28.5], [2.9, 5.36, 28.5], [0.55, 1.23, 27.99], [2.89, 11.97, 27.99], [4.03, 3.02, 27.77], [1.69, 10.18, 27.77], [2.51, 7.41, 27.76], [0.16, 5.79, 27.75], [1.68, 2.19, 26.4], [4.03, 11.01, 26.4], [0.16, 8.23, 26.39], [2.5, 4.97, 26.4], [1.67, 12.67, 26.4], [4.01, 0.53, 26.4], [2.92, 9.11, 26.4], [0.57, 4.09, 26.39], [2.51, 7.36, 25.09], [0.18, 5.84, 25.1], [4.02, 3.08, 25.01], [1.63, 10.13, 25.02], [0.55, 1.21, 24.91], [2.85, 11.95, 24.85], [0.68, 7.88, 24.2], [3.07, 5.32, 24.18], [3.97, 9.59, 24.05], [1.7, 3.59, 24.03], [2.54, 0.82, 24.11], [0.14, 12.38, 24.16], [1.52, 8.88, 22.53], [3.98, 4.28, 22.5], [0.2, 1.67, 22.93], [2.4, 11.54, 22.86], [1.63, 5.99, 22.71], [3.97, 7.15, 22.71], [2.87, 2.44, 22.6], [0.42, 10.7, 22.64], [2.11, 0.79, 21.4], [4.59, 12.4, 21.5], [3.84, 9.66, 21.22], [1.63, 3.56, 21.22], [0.36, 7.82, 21.03], [2.77, 5.43, 21.04], [0.8, 0.08, 19.7], [3.64, 13.18, 19.63], [4.37, 1.88, 20.47], [2.28, 11.68, 20.3], [2.42, 7.44, 20.37], [0.1, 5.8, 20.35]], "largest_force_eV_per_A": 0.047}, "notes_on_the_results": {"warnings": ["The joined cell has rearranged, moving an atom of B in Ru₇B₃ by 1.7 Å, and another search could end elsewhere."]}, "run_times": ["structure search with the learned potential PET-MAD and D3 (144 atoms): 558 s on 16 vCPUs (AMD EPYC).", "r²SCAN+rVV10 relaxation of a slab in our DFT code, 7 runs (64 to 144 atoms): 77 to 429 s each on 16 vCPUs (AMD EPYC, Intel Xeon).", "r²SCAN+rVV10 single point of a slab in our DFT code, 3 runs (144 atoms): 257 to 328 s each on 60 vCPUs (Intel Xeon).", "r²SCAN+rVV10 single point of a slab in our DFT code, 4 runs (64 to 80 atoms): 87 to 314 s each on 16 vCPUs (AMD EPYC, Intel Xeon)."]}